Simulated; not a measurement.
{"formula": "Mg4TeSe2S", "space_group": "P-4m2", "property": "infrared spectrum", "method": {"name": "r²SCAN+rVV10, from the harmonic vibrations at Γ and the Born charges, with the response to a field in r²SCAN", "program": "dft", "known_error": "In our tests of r²SCAN on 200 measured infrared and Raman lines of 41 crystals, half of the frequencies were within 1.6% and nine in ten within 7%, soft ones worst, but no intensity was compared with a measurement."}, "notes": ["By symmetry, the optical modes are 3A1, seen in Raman spectra alone; and 4B2 + 7E, seen in both Raman and infrared spectra.", "Only a few kinds of bond are examined in naming a mode's motion, so it may also stretch others.", "The lines are at their harmonic, transverse frequencies. Stability away from Γ wasn't calculated. Intensities are areas, averaged over directions and for a mole of the formula as it's written. A relative one has the largest as 100, and is null where symmetry forbids the line. Brackets give the direction of the field that is absorbed. Only the main shares of the kinetic energy are given.", "The values leave out spin–orbit coupling.", "The remaining notes are on the crystal's structure and ground state.", "The gap in r²SCAN+rVV10 is typically 20 to 30% too narrow, by our tests."], "caution": "Some of these results are doubtful; see the notes after them.", "values": {"infrared_active_lines": 11, "strongest_line_cm-1": 275, "its_intensity_km_per_mol": 746, "total_intensity_km_per_mol": 2485, "highest_polar_longitudinal_frequency_cm-1": 368, "lines": [{"frequency_cm-1": 52, "symmetry": "E (⊥ c)", "relative_intensity": 0, "raman_active": true, "kinetic_energy": "Te 49%, Se 26%, Mg 21%"}, {"frequency_cm-1": 66, "symmetry": "E (⊥ c)", "relative_intensity": 0, "raman_active": true, "kinetic_energy": "Se 68%, Mg 24%"}, {"frequency_cm-1": 111, "symmetry": "E (⊥ c)", "relative_intensity": 0, "raman_active": true, "kinetic_energy": "Mg 43%, S 37%, Se 19%"}, {"frequency_cm-1": 112, "symmetry": "A1", "relative_intensity": null, "raman_active": true, "kinetic_energy": "Se 84%, Mg 16%"}, {"frequency_cm-1": 114, "symmetry": "B2 (∥ c)", "relative_intensity": 0, "raman_active": true, "kinetic_energy": "Te 55%, Mg 17%"}, {"frequency_cm-1": 190, "symmetry": "B2 (∥ c)", "relative_intensity": 1, "raman_active": true, "kinetic_energy": "Se 41%, S 39%, Mg 15%"}, {"frequency_cm-1": 250, "symmetry": "E (⊥ c)", "relative_intensity": 25, "raman_active": true, "kinetic_energy": "Mg 85%"}, {"frequency_cm-1": 264, "symmetry": "E (⊥ c)", "relative_intensity": 54, "raman_active": true, "kinetic_energy": "Mg 74%, Se 26%", "motion": "stretches Mg–Se"}, {"frequency_cm-1": 275, "symmetry": "B2 (∥ c)", "relative_intensity": 100, "raman_active": true, "kinetic_energy": "Mg 76%", "motion": "stretches Mg–Se"}, {"frequency_cm-1": 277, "symmetry": "E (⊥ c)", "relative_intensity": 55, "raman_active": true, "kinetic_energy": "Mg 78%, Se 22%", "motion": "stretches Mg–Se"}, {"frequency_cm-1": 307, "symmetry": "A1", "relative_intensity": null, "raman_active": true, "kinetic_energy": "Mg 97%", "motion": "stretches Mg–Se"}, {"frequency_cm-1": 324, "symmetry": "E (⊥ c)", "relative_intensity": 89, "raman_active": true, "kinetic_energy": "Mg 51%, S 49%", "motion": "stretches Mg–S"}, {"frequency_cm-1": 326, "symmetry": "A1", "relative_intensity": null, "raman_active": true, "kinetic_energy": "Mg 87%", "motion": "stretches Mg–Se"}, {"frequency_cm-1": 345, "symmetry": "B2 (∥ c)", "relative_intensity": 9, "raman_active": true, "kinetic_energy": "Mg 69%, S 29%", "motion": "stretches Mg–S and Mg–Se"}]}, "structure": {"cell": {"a": 4.259, "c": 11.794}, "sites": [["Mg", "2g", 0, 0.5, 0.1467], ["Mg", "2g", 0, 0.5, 0.6077], ["Te", "1a", 0, 0, 0], ["Se", "2f", 0.5, 0.5, 0.2702], ["S", "1d", 0, 0, 0.5]], "relaxed_in": "r²SCAN+rVV10", "starting_structure": "a calculated one, made by putting other elements into a structure from the Materials Project or the Crystallography Open Database and relaxing it with the learned potential PET-OMat"}, "ground_state": {"method": "r²SCAN+rVV10", "program": "dft", "energy_above_hull_meV_per_atom": 48, "magnetic_order": "none"}, "notes_on_the_results": {"notes": ["The second strongest line, at 324 cm⁻¹, is 89% as strong as the strongest, so a small error could make them change places.", "The Born charges, as means over directions and each element's atoms, are 1.91 for Mg, −1.73 for Te, −1.92 for Se and −2.06 for S."]}, "run_times": {"this_property": ["r²SCAN+rVV10 finite-difference Γ-point phonons with their ground state (8 atoms, 100 k-points): 56 s on 16 vCPUs (AMD EPYC).", "r²SCAN DFPT permittivity and Born charges with their ground state (8 atoms, 100 k-points, further k-points of its own for the field's response): 27 s on 16 vCPUs (AMD EPYC).", "Together these used 22 vCPU-minutes."]}}